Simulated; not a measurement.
{"formula": "CsBaCrH6", "space_group": "P3m1", "property": "relaxed structure and formation energy", "method": {"name": "r²SCAN", "program": "dft", "known_error": "On compounds other than oxides and halides in our tests, it missed measured formation enthalpies by 0.06 eV per atom and volumes by 1.6% on average. Its competing phases and elements may have used any of our builds. Put on one zero, their energies agreed within 0.13 meV per atom in nine of ten, but about one magnetic run in fifty ended in another state."}, "notes": ["A learned potential took the relaxation's first steps, and DFT finished it. No distortion of lower symmetry was looked for, except any that an order of spins or orbitals brings, so the crystal may be unstable against one.", "The hull is built from a list of measured and predicted phases of these elements, in the same method. Most of those were relaxed by a learned potential and then loosely by DFT, which in a few left the potential's cell as it was.", "In our tests the cohesive energies of 22 transition metals missed by 0.4 eV per atom on average, and a compound carries its elements' errors in proportion.", "The formation energy leaves out zero-point energy, which matters with so much hydrogen.", "A label such as H1 counts that element's sites, in the structure's order.", "The formation energy is relative to bcc Cs, bcc Ba, antiferromagnetic bcc Cr and H₂ molecules.", "Our list of phases has no other structure of this formula, so none was compared.", "Its gap is called direct or indirect in the zone of the magnetic cell, which is twice as large as the crystal's primitive cell and folds its bands.", "r²SCAN can choose the wrong magnetic order, or give one to a crystal that really has none."], "caution": "Some of these results are doubtful; see the notes after them.", "structure": {"cell": {"a": 5.664, "c": 5.21}, "sites": [["Cs", "1a", 0, 0, 0], ["Ba", "1b", "1/3", "2/3", 0.4584], ["Cr", "1c", "2/3", "1/3", 0.6623], ["H", "3d", 0.5145, 0.4855, 0.838], ["H", "3d", 0.8133, 0.1867, 0.4743]], "relaxed_in": "r²SCAN", "before_relaxation": {"source": "a calculated one from the Alexandria database", "space_group": "P3m1", "cell": {"a": 5.643, "c": 5.312}, "sites": [["Cs", "1a", 0, 0, 0], ["Ba", "1b", "1/3", "2/3", 0.4623], ["Cr", "1c", "2/3", "1/3", 0.6586], ["H", "3d", 0.5142, 0.4858, 0.8312], ["H", "3d", 0.8136, 0.1864, 0.4726]]}}, "values": {"formation_energy_eV_per_atom": -0.355, "energy_above_hull_meV_per_atom": 33, "cohesive_energy_eV_per_atom": 2.6, "band_gap_eV": 3.05, "gap_is_direct": false, "least_direct_gap_eV": 3.08, "density_g_per_cm3": 3.77, "volume_Å3_per_atom": 16.08, "magnetic_order": "antiferromagnetic", "kind_of_order_is_decided_in_this_method": true, "net_moment_μB_per_formula_unit": 0.0, "dimensions_of_bonding": 3, "is_polar": true, "nearest_neighbours_Å": {"Cr–H": 1.74, "Ba–H": 2.66, "Cs–H": 2.96}, "neighbours": {"Cs": "12 H (6 at 2.96, 3 at 3.08 and 3 at 3.30 Å) [distorted CsH₁₂ anticuboctahedron]", "Ba": "9 H (3 at 2.66 and 6 at 2.84 Å)", "Cr": "6 H (3 at 1.74 and 3 at 1.75 Å) [CrH₆ octahedron, angles 87 to 95°]", "H1": "1 Cr at 1.75 Å, 1 Ba at 2.66 Å and 2 Cs at 2.96 Å", "H2": "1 Cr at 1.74 Å, 2 Ba at 2.84 Å and 2 Cs at 3.08 and 3.30 Å"}, "shortest_distances_of_other_pairs_Å": {"Ba–Cr": 3.44, "Cs–Cr": 3.71}, "lowest_mixture_of_other_formulas": [{"formula": "CsBa2Cr2H11", "space_group": "I4/mmm", "share_of_atoms": 0.444, "formation_energy_eV_per_atom": -0.392, "structure_is_by_analogy": true}, {"formula": "Ba2CrH7", "space_group": "C2/c", "share_of_atoms": 0.278, "formation_energy_eV_per_atom": -0.486, "structure_is_by_analogy": true}, {"formula": "Cs3CrH6", "space_group": "Fm-3m", "share_of_atoms": 0.278, "formation_energy_eV_per_atom": -0.284, "structure_is_from": "Alexandria"}], "energy_above_that_mixture_meV_per_atom": 33}, "notes_on_the_results": {"notes": ["Through its 9 H, Ba shares faces with 3 Cr, and corners with 6 Ba. Through its 6 H, Cr shares faces with 3 Ba. That count leaves out Cs.", "Without a U, the gap in r²SCAN of a compound with moments on an open d shell can be several times too narrow."]}, "run_times": {"relaxation_and_ground_state": ["The learned potential PET-OMat, first guess at the structure, which DFT may not use (9 atoms): 7 s on 4 vCPUs (AMD EPYC).", "r²SCAN single point, 8 runs: from 4 s (9 atoms, 48 k-points, light settings) to 30 s (9 atoms, 384 k-points, spin-polarised) on 4 vCPUs (Intel Xeon), summing to 1.8 min.", "r²SCAN single point (18 atoms, 192 k-points, spin-polarised): 25 s on 16 vCPUs (Intel Xeon).", "r²SCAN relaxation, 2 runs (9 atoms, spin-polarised): 15 s (80 k-points, 2 steps) and 31 s (4×4×4 k-mesh, 7 steps) on 4 vCPUs (Intel Xeon).", "r²SCAN single point with band energies, 2 runs (18 atoms, 192 k-points, spin-polarised): 22 s (bands at 27 k-points) and 49 s (bands at 83 k-points) on 16 vCPUs (Intel Xeon).", "Together these used 36 vCPU-minutes."]}}